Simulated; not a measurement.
{"formula": "CaAg2Ga", "space_group": "Pnma", "property": "Bader charges", "method": {"name": "r²SCAN, with Bader's analysis of the density", "program": "our DFT code", "known_error": "In our tests on over 100 crystals, our DFT code's and VASP's mean charges of an element differed by 0.01 e in the median, and by about 0.3 e at most, in perchlorates, where our DFT code's match a calculation with all the electrons."}, "notes": ["A Bader charge is not an oxidation state: in a salt it's usually smaller, and in an alloy it also counts how the atoms share the space.", "Our own script averages the atoms' charges, and gives any maximum of the density on a bond between two like atoms of a non-metal or metalloid to those atoms.", "Electrons between the atoms, as in an electride, count as an atom's unless the density has a maximum there."], "values": {"mean_charges_e": {"Ca": 1.4, "Ag": -0.61, "Ga": -0.19}, "mean_basin_volumes_Å3": {"Ca": 14.5, "Ag": 24.6, "Ga": 19.3}}, "structure": {"cell": {"a": 7.792, "b": 7.393, "c": 5.759}, "sites": [["Ca", "4c", 0.0304, 0.25, 0.1366], ["Ag", "8d", 0.1774, 0.0552, 0.5918], ["Ga", "4c", 0.3753, 0.25, 0.8645]], "relaxed_in": "r²SCAN", "starting_structure": "a calculated one from the Alexandria database"}, "ground_state": {"method": "r²SCAN", "program": "our DFT code", "energy_above_hull_meV_per_atom": 20, "magnetic_order": "none"}, "run_times": {"this_property": ["Our DFT code, r²SCAN single point with Bader charges (16 atoms, 280 k-points): 22 s on 16 vCPUs (AMD EPYC)."]}}